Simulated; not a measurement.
{"formula": "AuF2", "space_group": "I4/mcm", "property": "band gap", "method": {"name": "HSE06, without phonons or spin–orbit coupling, but for the values that name the coupling", "program": "dft", "known_error": "In our one test on a compound with trivalent Cu, Ag or Au, the mixed-valent AgO, HSE06's gap was a few tenths of an eV narrower than the measured one, though it often overstates other metals' gaps between d levels."}, "notes": ["The change that spin–orbit coupling makes to the gap is from HSE06 made self-consistent with it.", "Coordinates of k are in the reciprocal axes of the conventional cell."], "values": {"band_gap_eV": 1.86, "gap_type": "indirect", "valence_top_at": "zone-boundary point k = (0.5, 0.5, 0)", "conduction_bottom_at": "Γ", "least_direct_gap_eV": 1.97, "least_direct_gap_at": "Γ", "band_gap_with_spin_orbit_eV": 1.57, "gap_type_with_spin_orbit": "direct, or nearly so", "least_direct_gap_with_spin_orbit_eV": 1.57}, "structure": {"cell": {"a": 5.772, "c": 10.835}, "sites": [["Au", "4a", 0, 0, 0.25], ["Au", "4d", 0, 0.5, 0], ["F", "16l", 0.1706, 0.6706, 0.1276]], "relaxed_in": "r²SCAN", "starting_structure": "a calculated one from the Alexandria database"}, "ground_state": {"method": "r²SCAN", "program": "dft", "energy_above_hull_meV_per_atom": 82, "band_gap_eV": 0.76, "band_gap_with_spin_orbit_eV": 0.55, "magnetic_order": "none"}, "notes_on_the_results": {"notes": ["In hindsight, the test on AgO probably shows no error of HSE06's.", "The remaining notes are on the crystal's structure and ground state.", "Another structure of this formula, one built by analogy with a form of AgF₂, in space group Cmce, lies 20 meV per atom below the crystal."]}, "run_times": {"this_property": ["HSE06 single point with band energies, 2 runs (12 atoms): 6 s (3×3×3 k-mesh, bands at 1 k-point) and 37 s (75 k-points, bands at 6 k-points) on 16 vCPUs (Intel Xeon).", "HSE06+SOC single point with band energies (12 atoms, 3×3×3 k-mesh, bands at 1 k-point): 26 s on 16 vCPUs (AMD EPYC).", "Together these used 18 vCPU-minutes."]}}